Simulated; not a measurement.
{"formula": "ZrNb2Al5", "space_group": "I4/mmm", "property": "plasma frequency and Fermi velocity", "method": {"name": "r²SCAN", "program": "The DFT code and BoltzTraP2 26.3.1", "known_error": "In our tests on 28 metals, its plasma frequencies missed the measured ones by 13% in the median and were mostly too high, most of all in the magnets Fe and FeSn, at 1.7 and 2.6 times the measured."}, "notes": ["BoltzTraP2 interpolated the bands from 351 irreducible k-points. The sums over the Fermi surface are at 300 K, without spin–orbit coupling. The plasma frequency is Drude's, unscreened. All electrons are taken to have one mean free path λ, which isn't calculated. Correlations that make electrons heavier are left out."], "values": {"plasma_frequency_eV": 3.85, "rms_fermi_velocity_1e5_m_per_s": 5.02, "resistivity_times_mean_free_path_1e-16_ohm_m2": 18.2, "lowest_plasma_frequency_eV": 2.66, "highest_plasma_frequency_eV": 4.32, "resistivity_times_mean_free_path_along_best_axis_1e-16_ohm_m2": 15.1, "resistivity_times_mean_free_path_along_worst_axis_1e-16_ohm_m2": 31.3}, "structure": {"cell": {"a": 4.025, "c": 16.727}, "sites": [["Zr", "2a", 0, 0, 0], ["Nb", "4e", 0, 0, 0.2457], ["Al", "2b", 0, 0, 0.5], ["Al", "8g", 0, 0.5, 0.1274]], "relaxed_in": "r²SCAN", "starting_structure": "a calculated one from the Alexandria database"}, "ground_state": {"method": "r²SCAN", "program": "dft", "energy_above_hull_meV_per_atom": 43, "magnetic_order": "none"}, "notes_on_the_results": {"notes": ["The plasma frequency is 4.32 eV in the ab plane and 2.66 along c, with a root mean square of 3.85. On their own k-mesh, these sums have 0.38 states per eV and atom at the Fermi level.", "The resistivity times λ is 15.1 × 10⁻¹⁶ Ω m² in the ab plane and 31.3 along c, with a harmonic mean of 18.2."]}, "run_times": {"this_property": ["r²SCAN single point with band energies, 2 runs (8 atoms, 400 k-points): 15 s (bands at 60 k-points) and 22 s (bands at 157 k-points) on 4 vCPUs (Intel Xeon).", "r²SCAN single point with band energies, 3 runs (8 atoms, 400 k-points): from 3 s (bands at 320 k-points) to 8 s (bands at 351 k-points) on 16 vCPUs, summing to 17 s.", "BoltzTraP2, band interpolation and Boltzmann transport, 3 runs (8 atoms, 5 bands): from 4 s (351 irreducible k-points) to 6 s (157 irreducible k-points) on 4 vCPUs (AMD EPYC), summing to 16 s.", "Together these used 8.1 vCPU-minutes."]}}